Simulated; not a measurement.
{"formula": "CeHg2F8", "space_group": "I-42m", "property": "relaxed structure and formation energy", "method": {"name": "r²SCAN", "program": "dft", "known_error": "On oxides and halides in our tests, it missed measured formation enthalpies by 0.07 eV per atom and volumes by 1% on average. Its competing phases and elements may have used any of our builds. Put on one zero, their energies agreed within 0.13 meV per atom in nine of ten, but about one magnetic run in fifty ended in another state."}, "notes": ["A learned potential took the relaxation's first steps, and DFT finished it. No distortion of lower symmetry was looked for, except any that an order of spins or orbitals brings, so the crystal may be unstable against one.", "The values with spin–orbit coupling rest on a further run, with no atom moved. All the others leave it out.", "The hull is built from a list of measured and predicted phases of these elements, in the same method. Most of those were relaxed by a learned potential and then loosely by DFT, which in a few left the potential's cell as it was.", "A label such as F1 counts that element's sites, in the structure's order.", "The formation energy is relative to fcc Ce, solid Hg and F₂ molecules.", "Our list of phases has no other structure of this formula, so none was compared.", "The gap of a halide in r²SCAN is typically 25 to 35% too narrow, by our tests.", "With spin–orbit coupling a gap in r²SCAN is usually too narrow, so it needn't be nearer the real one than the gap without."], "values": {"formation_energy_eV_per_atom": -2.668, "energy_above_hull_meV_per_atom": 29, "cohesive_energy_eV_per_atom": 3.75, "band_gap_eV": 2.08, "gap_is_direct": false, "least_direct_gap_eV": 2.1, "density_g_per_cm3": 6.8, "volume_Å3_per_atom": 15.38, "magnetic_order": "none", "formation_energy_with_spin_orbit_eV_per_atom": -2.659, "band_gap_with_spin_orbit_eV": 1.83, "least_direct_gap_with_spin_orbit_eV": 1.85, "dimensions_of_bonding": 3, "is_polar": false, "nearest_neighbours_Å": {"Ce–F": 2.17, "Hg–F": 2.22}, "neighbours": {"Ce": "8 F (4 at 2.17 and 4 at 2.39 Å) [CeF₈ triangular dodecahedron]", "Hg": "6 F (2 at 2.22, 2 at 2.29 and 2 at 2.43 Å) [HgF₆ octahedron, angles 74 to 103°]", "F1": "2 Hg at 2.29 and 2.43 Å and 1 Ce at 2.39 Å", "F2": "1 Ce at 2.17 Å and 1 Hg at 2.22 Å"}, "shortest_distances_of_other_pairs_Å": {"Ce–Hg": 3.78}, "lowest_mixture_of_other_formulas": [{"formula": "CeHgF6", "space_group": "Pmn2_1", "share_of_atoms": 0.727, "formation_energy_eV_per_atom": -3.104, "structure_is_from": "our own calculations"}, {"formula": "HgF2", "space_group": "Fm-3m", "share_of_atoms": 0.273, "formation_energy_eV_per_atom": -1.614, "structure_is_from": "the Materials Project"}], "energy_above_that_mixture_meV_per_atom": 29}, "structure": {"cell": {"a": 5.389, "c": 11.653}, "sites": [["Ce", "2a", 0, 0, 0], ["Hg", "4e", 0, 0, 0.3244], ["F", "8i", 0.1808, 0.1808, 0.1672], ["F", "8i", 0.2285, 0.2285, 0.4429]], "relaxed_in": "r²SCAN", "before_relaxation": {"source": "a calculated one, made by putting other elements into a structure from the Materials Project or the Crystallography Open Database and relaxing it with the learned potential PET-OMat", "space_group": "I-42m", "cell": {"a": 5.482, "c": 11.753}, "sites": [["Ce", "2a", 0, 0, 0], ["Hg", "4e", 0, 0, 0.324], ["F", "8i", 0.1809, 0.1809, 0.166], ["F", "8i", 0.2317, 0.2317, 0.4411]]}}, "notes_on_the_results": {"notes": ["Through its 8 F, Ce shares edges with 2 Hg, and corners with 8 Hg. Through its 6 F, Hg shares an edge with 1 Ce, and corners with 4 Ce and 4 Hg (Hg–F–Hg 125°).", "No moments survive from a start with parallel spins.", "The band gap is indirect, from a point near k = (0.33, 0, 1) to the zone-boundary point k = (0.5, 0.5, 0). The least direct gap lies at a point near k = (0.33, 0, 1). Here k is in the reciprocal axes of the conventional cell."]}, "run_times": {"relaxation_and_ground_state": ["r²SCAN single point, 3 runs (11 atoms): from 7 s (32 k-points) to 15 s (245 k-points) on 4 vCPUs (Intel Xeon 6975P-C), summing to 36 s.", "r²SCAN relaxation (11 atoms, 75 k-points, 5 steps): 13 s on 4 vCPUs (Intel Xeon 6975P-C).", "r²SCAN single point with band energies, 2 runs (11 atoms, 75 k-points): 18 s (bands at 27 k-points) and 34 s (bands at 63 k-points) on 4 vCPUs (Intel Xeon).", "r²SCAN+SOC single point with band energies (11 atoms, 32 k-points, bands at 11 k-points): 22 s on 4 vCPUs (Intel Xeon Platinum 8488C).", "r²SCAN+SOC single point with band energies (11 atoms, 32 k-points, with a search for the band edges over many further k-points): 26 s on 16 vCPUs (Intel Xeon).", "Together these used 15 vCPU-minutes."]}}